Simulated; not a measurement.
{"material": "amorphous Y₅₄Hf₄₆ oxide", "nominal_atomic_percent": {"Hf": 16.85, "O": 63.37, "Y": 19.78}, "how_its_cells_were_made": "The learned potential PET-MAD-S 1.6 cooled 6 melts of about 101 atoms (starting temperature 4400 to 4500 K) at 96 to 300 K/ps, with its pressure corrected to DFT's, to 45% of their starting temperature, and then to 300 K in a few ps. VASP, in r²SCAN+rVV10 without spin, then relaxed each glass's atoms and volume at 0 K. Springs kept the hot anions from pairing. So fast a quench leaves more disorder than a real glass has, and the composition may really crystallise or unmix.", "cell": "Number 6 of 6. One cell's values scatter about the glass's.", "atoms_in_the_cell": {"Hf": 17, "O": 64, "Y": 20}, "structure": {"method": "A learned potential's quench, last relaxed in r²SCAN+rVV10 by our DFT code.", "cubic_cell_side_angstrom": 11.086, "positions_angstrom": {"Hf": [[9.24, 2.03, 3.01], [9.02, 4.0, 6.4], [2.06, 8.55, 7.71], [8.83, 5.5, 9.71], [2.56, 5.01, 10.37], [9.32, 8.63, 7.54], [9.37, 11.03, 10.65], [3.78, 2.89, 4.71], [7.06, 7.0, 5.95], [5.44, 7.72, 8.65], [3.68, 1.79, 8.36], [4.29, 2.32, 0.6], [5.87, 7.67, 3.12], [5.74, 5.61, 11.03], [0.39, 9.87, 2.22], [0.46, 2.59, 8.05], [6.09, 1.41, 5.95]], "O": [[1.91, 1.27, 7.64], [9.99, 10.33, 6.4], [5.37, 0.79, 7.8], [10.28, 2.06, 6.58], [10.35, 0.41, 3.65], [4.12, 3.35, 9.64], [10.38, 5.5, 5.84], [7.45, 0.02, 6.02], [4.98, 9.07, 10.11], [0.48, 5.84, 3.35], [9.03, 10.01, 8.93], [7.53, 10.22, 0.25], [4.39, 2.95, 6.79], [7.92, 1.19, 9.61], [9.62, 4.05, 10.93], [7.16, 6.17, 4.15], [10.58, 1.29, 9.46], [3.82, 5.78, 0.67], [5.76, 3.83, 0.91], [2.85, 4.63, 4.57], [1.78, 10.61, 3.53], [10.42, 8.79, 3.5], [8.22, 3.7, 2.18], [7.07, 4.38, 9.78], [9.86, 7.02, 8.91], [2.36, 2.95, 0.62], [1.25, 3.91, 6.82], [9.52, 6.58, 0.38], [6.07, 1.28, 0.47], [10.12, 9.37, 0.57], [7.13, 8.26, 7.68], [4.02, 8.38, 7.47], [4.68, 5.94, 9.32], [3.8, 0.5, 1.53], [7.46, 2.69, 6.98], [4.67, 9.17, 2.52], [7.62, 0.85, 3.36], [0.9, 0.36, 0.96], [0.05, 3.02, 2.38], [0.11, 8.09, 7.17], [4.05, 2.79, 2.72], [3.9, 0.71, 10.05], [2.44, 7.8, 4.14], [9.45, 3.36, 4.52], [8.79, 8.06, 5.65], [6.6, 6.57, 1.51], [1.88, 2.08, 4.64], [7.79, 5.43, 7.1], [4.54, 0.71, 4.83], [1.98, 6.75, 6.55], [2.06, 9.87, 6.21], [4.57, 6.12, 3.29], [1.69, 9.24, 9.58], [7.42, 9.03, 2.77], [9.86, 4.19, 8.27], [9.33, 1.42, 0.98], [1.65, 8.52, 1.32], [1.84, 6.56, 9.3], [5.4, 6.14, 6.86], [5.88, 3.16, 4.74], [1.16, 3.77, 9.52], [1.12, 5.65, 0.63], [7.13, 6.92, 10.07], [5.49, 8.16, 5.04]], "Y": [[0.46, 5.74, 7.75], [6.13, 10.9, 2.12], [0.4, 7.65, 10.7], [2.48, 6.44, 2.39], [8.71, 10.05, 4.42], [6.09, 11.02, 9.77], [3.06, 9.98, 0.08], [5.88, 4.31, 7.87], [6.25, 4.45, 3.05], [8.81, 0.8, 7.6], [3.75, 6.47, 5.46], [3.55, 9.72, 4.51], [7.7, 2.78, 0.13], [0.22, 2.51, 0.13], [10.14, 5.06, 1.84], [0.66, 4.03, 4.68], [0.69, 0.33, 5.54], [2.04, 1.52, 2.49], [8.06, 8.16, 0.72], [0.26, 7.43, 4.94]]}}, "density": {"method": "The volume that VASP's r²SCAN+rVV10 gave after the learned potential's quench.", "known_error": "It was 4% from the measured density (root mean square) in 45 oxide glasses and dense films.", "g_per_cm3": 7.11}, "thermal_conductivity": {"method": "Calculated by the harmonic theory of Allen and Feldman, in r²SCAN+rVV10 without spin, by our plane-wave PAW DFT code. That relaxed the cell's atoms again at its volume, to 0.003 eV/Å, and found its force constants by perturbation theory, at 500 eV and Γ. They were interpolated to 4×4×4 wavevectors, with the long-ranged forces of the Born charges. A mode's diffusivity sums its couplings to the others by the heat flux, and we gave that sum's delta function a Gaussian's standard deviation of 1 meV, which is four spacings of the lower half of the modes. The modes have Bose–Einstein statistics, and the structure is frozen at every temperature. Anharmonicity, the long free paths of sound waves, any electrons' heat and a film's interfaces are left out.", "known_error": "It usually reads low, and it failed its check on films. For about 55 bulk oxide glasses at room temperature, it gave a median 0.8 of the measured value, and 0.65 to 1.1 for eight in ten. About a quarter of those were measured as diffusivities, which we multiplied by our own heat capacities. For 19 oxide and nitride films the median was 0.8 too, but that range was 0.5 to 1.6, and it predicted the changes between one laboratory's films no better than assuming none. In–Zn and In–Ga–Zn oxides read 0.45 to 0.75, and no oxide of Hf or Zr could be checked. Other temperatures are nearly unchecked, and the cold values can be much lower still, as Si₃N₄'s was at 100 K.", "at_300_k_w_per_m_k": 0.841, "along_x_y_and_z_at_300_k_w_per_m_k": [0.836, 0.822, 0.865], "by_temperature_w_per_m_k": {"100 K": 0.42, "150 K": 0.585, "200 K": 0.703, "250 K": 0.785, "300 K": 0.841, "400 K": 0.909, "500 K": 0.945, "600 K": 0.966}}, "dielectric_response": {"method": "Perturbation theory in r²SCAN+rVV10 by our DFT code, on a shifted 2×2×2 mesh, with the ions' part from the harmonic modes at Γ. One soft mode can dominate that part in a cell.", "known_error": "These weren't themselves checked against measurements. In 356 oxide cells both constants were a median 2% above those of a method in VASP, whose static constant erred by about 25% against measured oxides. That one was 1.6 to 1.8 times too high for five of nine films with much La or Zr, and only 0.4 to 0.6 of the four highest measured constants, those of Nb₂O₅, SrTa₂O₆, LaLuO₃ and a bismuth borate.", "electronic_dielectric_constant": 4.07, "static_dielectric_constant": 19.6, "mean_born_charges_e": {"Hf": 4.84, "O": -2.47, "Y": 3.79}}, "notes_on_the_results": {"remarks": ["1 of the 6 melts showed Bragg peaks at first, and ended amorphous only when cooled again, faster."]}, "run_times": ["r²SCAN+rVV10 relaxation, perturbation theory with a field and Allen–Feldman sums in our DFT code (101 atoms): 784 s on 16 vCPUs (AMD EPYC)."]}